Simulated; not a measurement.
{"formula": "ZrSe2", "space_group": "R-3m", "property": "shifts of the vibrations at Γ with pressure", "method": {"name": "harmonic modes at Γ, from force constants by displacements in r²SCAN+rVV10, in cells with 2% less and more volume, with the shape and atoms relaxed", "program": "The DFT code, with our own scripts for the modes and their slopes", "known_error": "In our tests on 14 insulators without moments, half of 62 measured slopes, all under 10 cm⁻¹ per GPa, were met within 0.4, and nine in ten within 1.1."}, "notes": ["A Grüneisen parameter is −d ln ν/d ln V, and a slope is that times the frequency over the bulk modulus, both at zero pressure and 0 K.", "In our tests, two codes' Grüneisen parameters differed by up to 0.15 for lines above 170 cm⁻¹, and mostly by up to 0.4 for those from 90 to 150, and none under 90 was compared. For a line near 90 cm⁻¹ that pressure softens fast, they were −5.9 and −4.4.", "Polar modes are taken at their transverse frequencies."], "caution": "The crystal's structure or ground state is in some doubt; see the notes after the results.", "structure": {"cell": {"a": 3.792, "c": 19.047}, "sites": [["Zr", "3a", 0, 0, 0], ["Se", "6c", 0, 0, 0.2511]], "relaxed_in": "r²SCAN+rVV10", "starting_structure": "a calculated one from the Alexandria database"}, "values": {"highest_mode_slope_cm-1_per_GPa": 1.9, "highest_mode_gruneisen_parameter": 0.2, "least_gruneisen_parameter_of_modes_from_50_cm-1": 0.2, "modes": [{"frequency_cm-1": 110, "symmetry": "Eu", "allowed_in": "infrared", "gruneisen_parameter": 0.6, "slope_cm-1_per_GPa": 2.6, "kinetic_energy_and_motion": "Zr 63%, Se 37%; stretches Zr–Se"}, {"frequency_cm-1": 148, "symmetry": "Eg", "allowed_in": "Raman", "gruneisen_parameter": 0.3, "slope_cm-1_per_GPa": 1.8, "kinetic_energy_and_motion": "Se 100%"}, {"frequency_cm-1": 195, "symmetry": "A1g", "allowed_in": "Raman", "gruneisen_parameter": 0.66, "slope_cm-1_per_GPa": 4.8, "kinetic_energy_and_motion": "Se 100%"}, {"frequency_cm-1": 250, "symmetry": "A2u", "allowed_in": "infrared", "gruneisen_parameter": 0.2, "slope_cm-1_per_GPa": 1.9, "kinetic_energy_and_motion": "Zr 63%, Se 37%; stretches Zr–Se"}], "bulk_modulus_GPa": 27, "percent_change_of_axes_for_1_percent_of_volume": {"a": 0.14, "c": 0.72}}, "ground_state": {"method": "r²SCAN+rVV10", "program": "dft", "energy_above_hull_meV_per_atom": 10, "magnetic_order": "none"}, "notes_on_the_results": {"notes": ["A separate calculation of its harmonic spectrum, by frozen waves, found no imaginary mode at its own wavevectors.", "The remaining notes are on the crystal's structure and ground state.", "The crystal lies 10 meV per atom above another structure of this formula, one from the Materials Project in space group P-3m1.", "At its size, the gap in r²SCAN+rVV10 is typically 20 to 40% too narrow, by our tests, and can be under half the real one."]}, "run_times": {"this_property": ["r²SCAN+rVV10 relaxation in a fixed cell, 5 runs (3 atoms, 500 k-points): from 7 s (1 step) to 9 s (2 steps) on 4 vCPUs (AMD EPYC), summing to 38 s.", "r²SCAN+rVV10 finite-difference Γ-point phonons with their ground state, 2 runs (3 atoms, 256 k-points): 6 to 9 s each on 16 vCPUs.", "r²SCAN+rVV10 finite-difference Γ-point phonons with their ground state (3 atoms, 256 k-points): 10 s on 4 vCPUs (AMD EPYC).", "Together these used 7.2 vCPU-minutes."]}}